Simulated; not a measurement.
{"formula": "Ta2V2C3", "space_group": "C2/m", "property": "Raman spectrum", "method": {"name": "harmonic modes at Γ, from force constants by perturbation theory in r²SCAN", "program": "The DFT code, with our own scripts for the modes and their symmetries", "known_error": "In our tests on 8 metals, half of 23 measured Raman lines were met within 2.1%, but three were 13 to 15% off."}, "notes": ["Only a few kinds of bond are examined in naming a mode's motion, so it may also stretch others.", "The lines' areas aren't calculated.", "The k-points can move a metal's low modes far: in our tests a denser mesh raised one by half in one metal, and made a large imaginary one real in another.", "The values leave out spin–orbit coupling."], "caution": "Some of these results are doubtful; see the notes after them.", "values": {"lines_allowed_by_symmetry": 9, "strongest_line_cm-1": null, "strongest_line_percent_of_area": null, "strongest_line_efficiency_1e-9_per_cm_per_sr": null, "total_efficiency_1e-9_per_cm_per_sr": null, "lines": [{"frequency_cm-1": 138, "symmetry": "Bg", "kinetic_energy_and_motion": "Ta 100%"}, {"frequency_cm-1": 139, "symmetry": "Ag", "kinetic_energy_and_motion": "Ta 97%"}, {"frequency_cm-1": 174, "symmetry": "Ag", "kinetic_energy_and_motion": "Ta 91%"}, {"frequency_cm-1": 263, "symmetry": "Ag", "kinetic_energy_and_motion": "V 86%"}, {"frequency_cm-1": 274, "symmetry": "Bg", "kinetic_energy_and_motion": "V 97%"}, {"frequency_cm-1": 357, "symmetry": "Ag", "kinetic_energy_and_motion": "V 95%"}, {"frequency_cm-1": 633, "symmetry": "Bg", "kinetic_energy_and_motion": "C 97%; stretches V–C and Ta–C"}, {"frequency_cm-1": 640, "symmetry": "Ag", "kinetic_energy_and_motion": "C 94%; stretches Ta–C and V–C"}, {"frequency_cm-1": 711, "symmetry": "Ag", "kinetic_energy_and_motion": "C 97%; stretches V–C and Ta–C"}], "optical_modes_by_where_symmetry_allows_them": {"Raman": "6Ag + 3Bg", "infrared": "3Au + 6Bu"}}, "structure": {"cell": {"a": 10.317, "b": 3.064, "c": 5.201, "beta": 106.11}, "sites": [["Ta", "4i", 0.3832, 0, 0.1426], ["V", "4i", 0.1466, 0, 0.3519], ["C", "2a", 0, 0, 0], ["C", "4i", 0.2475, 0, 0.7471]], "relaxed_in": "r²SCAN", "starting_structure": "a calculated one from the Alexandria database"}, "ground_state": {"method": "r²SCAN", "program": "dft", "energy_above_hull_meV_per_atom": 2, "magnetic_order": "none"}, "notes_on_the_results": {"notes": ["In r²SCAN the crystal has no gap, so any laser would be in resonance.", "A separate calculation of its harmonic spectrum, by frozen waves, found no imaginary mode at its own wavevectors."]}, "run_times": {"this_property": ["r²SCAN DFPT Γ-point phonons with their ground state (7 atoms, 1,152 k-points): 5.5 min on 16 vCPUs (AMD EPYC)."]}}